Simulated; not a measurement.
{"formula": "Sc3AsN", "space_group": "Cmcm", "property": "plasma frequency and Fermi velocity", "method": {"name": "r²SCAN", "program": "The DFT code and BoltzTraP2 26.3.1", "known_error": "In our tests on 28 metals, its plasma frequencies missed the measured ones by 13% in the median and were mostly too high, most of all in the magnets Fe and FeSn, at 1.7 and 2.6 times the measured."}, "notes": ["BoltzTraP2 interpolated the bands from 551 irreducible k-points. The sums over the Fermi surface are at 300 K, without spin–orbit coupling. The plasma frequency is Drude's, unscreened. All electrons are taken to have one mean free path λ, which isn't calculated. Correlations that make electrons heavier are left out."], "values": {"plasma_frequency_eV": 2.47, "rms_fermi_velocity_1e5_m_per_s": 2.45, "resistivity_times_mean_free_path_1e-16_ohm_m2": 20.7, "lowest_plasma_frequency_eV": 1.96, "highest_plasma_frequency_eV": 3.12, "resistivity_times_mean_free_path_along_best_axis_1e-16_ohm_m2": 13.3, "resistivity_times_mean_free_path_along_worst_axis_1e-16_ohm_m2": 31.1}, "structure": {"cell": {"a": 3.511, "b": 11.085, "c": 8.454}, "sites": [["Sc", "4c", 0, 0.0557, 0.25], ["Sc", "8f", 0, 0.3744, 0.0506], ["As", "4c", 0, 0.7482, 0.25], ["N", "4a", 0, 0, 0]], "relaxed_in": "r²SCAN", "starting_structure": "a calculated one, made by putting other elements into a structure from the Materials Project or the Crystallography Open Database and relaxing it with the learned potential PET-OMat"}, "ground_state": {"method": "r²SCAN", "program": "dft", "energy_above_hull_meV_per_atom": 42, "magnetic_order": "none"}, "notes_on_the_results": {"notes": ["The plasma frequency is 3.12 eV along a, 2.15 along b and 1.96 along c, with a root mean square of 2.47. On their own k-mesh, these sums have 0.64 states per eV and atom at the Fermi level.", "The resistivity times λ is 13.3 × 10⁻¹⁶ Ω m² along a, 26.4 along b and 31.1 along c, with a harmonic mean of 20.7."]}, "run_times": {"this_property": ["r²SCAN single point with band energies, 5 runs (10 atoms, 288 k-points): from 8 s (bands at 88 k-points) to 18 s (bands at 320 k-points) on 16 vCPUs (AMD EPYC), summing to 69 s.", "BoltzTraP2, band interpolation and Boltzmann transport, 3 runs (10 atoms, 6 bands): from 2 s (238 irreducible k-points) to 4 s (551 irreducible k-points) on 4 vCPUs (AMD EPYC), summing to 9 s.", "Together these used 19 vCPU-minutes."]}}